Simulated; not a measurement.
{"formula": "Cs2CdGeCl6", "space_group": "Fm-3m", "property": "refractive index and optical absorption", "method": {"name": "r²SCAN+rVV10 by independent particles, moved to HSE06's gap, without excitons, local fields, phonons or spin–orbit coupling", "program": "dft", "known_error": "In our tests on 54 crystals with direct gaps over 1.2 eV, it missed the refractive index measured below the gap by 3% on average, while Abbe numbers were about a quarter too high, and absorption near the edge was often only half the measured."}, "notes": ["The onsets share the error of HSE06's gap. In our tests on 31 oxides and halides of Zn, Cd, Ga, In, Ge, Sn or Sb, HSE06's gap was nearly always narrower than the measured one, by 0.55 eV on average.", "Coordinates of k are in the reciprocal axes of the conventional cell.", "The remaining notes are on the crystal's structure and ground state.", "The gap of a halide in r²SCAN+rVV10 is typically 25 to 35% too narrow, by our tests."], "structure": {"cell": {"a": 10.47}, "sites": [["Cs", "8c", 0.25, 0.25, 0.25], ["Cd", "4a", 0, 0, 0], ["Ge", "4b", 0.5, 0.5, 0.5], ["Cl", "24e", 0.2495, 0, 0]], "relaxed_in": "r²SCAN+rVV10", "starting_structure": "a calculated one from the Open Quantum Materials Database"}, "values": {"refractive_index_at_long_wavelengths": 1.96, "electronic_permittivity": 3.85, "refractive_index_at_589_nm": 2.05, "abbe_number": 13, "onset_of_direct_absorption_at_1_per_μm_eV": 3.53, "onset_above_band_gap_eV": 0.87, "onset_of_direct_absorption_at_10_per_μm_eV": 3.53, "direct_absorption_at_589_nm_per_μm": 0, "efficiency_of_an_ideal_solar_cell_0.5_μm_thick_by_direct_absorption_percent": 0.8}, "ground_state": {"method": "r²SCAN+rVV10", "program": "dft", "energy_above_hull_meV_per_atom": 16, "magnetic_order": "none"}, "notes_on_the_results": {"notes": ["Every transition is moved up by 0.60 eV, which makes the least direct gap 3.53 eV, as in HSE06. The band gap in HSE06 is 2.66 eV, and without phonons nothing is absorbed between the two.", "The transition across r²SCAN+rVV10's least direct gap, at a point near k = (0.65, 0.44, 0.4), is allowed: its Kane energy 2|p|²/m is 3.06 eV, as a mean over polarisations.", "Up to 11 eV, the mean ε₂, smoothed by 0.1 eV, has 5 peaks, of which the lowest in energy and the most prominent are 4.2 at 3.7 eV, 4.0 at 5.1 eV, 4.4 at 9.3 eV and 3.6 at 10.2 eV.", "Sunlight (AM1.5G) offers 4.4 mA/cm² above the band gap of 2.66 eV, of which a film 500 nm thick on a mirror, with no reflection at its front, absorbs 0.4 by direct transitions. With only the radiative loss of a perfect absorber with that gap, a film's efficiency would be 0.8%. With so indirect a gap a real film also absorbs with a phonon's help, as silicon does, and could be far more efficient."]}, "run_times": {"this_property": ["HSE06 single point with band energies (10 atoms, 3×3×3 k-mesh, bands at 4 k-points): 10 s on 16 vCPUs (Intel Xeon).", "r²SCAN+rVV10 single point with independent-particle optics (10 atoms, 4×4×4 k-mesh, 99 bands, k·p interpolation between the k-points): 29 s on 4 vCPUs (Intel Xeon).", "r²SCAN+rVV10 single point with independent-particle optics (10 atoms, 4×4×4 k-mesh, 1 k-point for the optics, 22 empty bands): 23 s on 4 vCPUs (Intel Xeon).", "Together these used 6.1 vCPU-minutes."]}}